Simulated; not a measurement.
{"formula": "MgZr6In", "space_group": "P4/mmm", "property": "electric field gradients and quadrupole couplings", "method": {"name": "r²SCAN", "program": "dft", "known_error": "In our tests on 74 crystals, 83 quadrupole couplings of various elements lay typically 10% from the measured ones, and within 25% four times in five, though small ones can be far off."}, "notes": ["The gradients are for atoms at rest. Vzz is the tensor's principal value of largest size. A coupling is the size of eQVzz/h, for the isotope's tabulated quadrupole moment Q (Stone, IAEA, INDC(NDS)-0833, 2021). A site's number counts its element's sites in the structure's order.", "Spin–orbit coupling is left out, which can move the gradients at and beside In. In our tests it moved some heavy elements' by next to nothing, and Bi's in Bi₂Se₃ by over half."], "caution": "Some of these results are doubtful; see the notes after them.", "values": {"sites": {"Mg": {"Vzz_1e21_V_per_m2": -0.08, "asymmetry": 0.0, "isotope": "25Mg", "quadrupole_coupling_size_MHz": 0.381, "highest_NQR_line_MHz": 0.114}, "Zr1": {"Vzz_1e21_V_per_m2": 2.22, "asymmetry": 0.0, "isotope": "91Zr", "quadrupole_coupling_size_MHz": 9.46, "highest_NQR_line_MHz": 2.84}, "Zr2": {"Vzz_1e21_V_per_m2": -0.11, "asymmetry": 0.0, "isotope": "91Zr", "quadrupole_coupling_size_MHz": 0.45, "highest_NQR_line_MHz": 0.135}, "Zr3": {"Vzz_1e21_V_per_m2": 0.94, "asymmetry": 0.22, "isotope": "91Zr", "quadrupole_coupling_size_MHz": 4.01, "highest_NQR_line_MHz": 1.19}, "In": {"Vzz_1e21_V_per_m2": 0.82, "asymmetry": 0.0, "Vzz_axis": "along c", "isotope": "115In", "quadrupole_coupling_size_MHz": 15.3, "highest_NQR_line_MHz": 2.56}}}, "structure": {"cell": {"a": 4.472, "c": 8.955}, "sites": [["Mg", "1a", 0, 0, 0], ["Zr", "1c", 0.5, 0.5, 0], ["Zr", "1d", 0.5, 0.5, 0.5], ["Zr", "4i", 0, 0.5, 0.251], ["In", "1b", 0, 0, 0.5]], "relaxed_in": "r²SCAN", "starting_structure": "a calculated one from the Alexandria database"}, "ground_state": {"method": "r²SCAN", "program": "dft", "energy_above_hull_meV_per_atom": 24, "magnetic_order": "none"}, "notes_on_the_results": {"notes": ["By Löwdin's projections, In's p orbital along the axis of Vzz holds 0.94 electrons, and the two across it 0.91 each on average. These counts move charge from anions to cations, so they compare only between sites with like neighbours, and to about 0.03 electron. In our tests an imbalance of under 0.2 electron followed the gradient poorly.", "At Mg, Zr1, Zr2 and Zr3, a coarser mesh of k-points may change the gradient by up to a quarter, or by 0.04 × 10²¹ V/m² where it is small."]}, "run_times": {"this_property": ["r²SCAN single point with electric field gradients (8 atoms, 2,250 k-points): 13 s on 16 vCPUs (AMD EPYC).", "r²SCAN single point with electric field gradients (8 atoms, 980 k-points): 21 s on 4 vCPUs (AMD EPYC).", "r²SCAN single point (8 atoms, 486 k-points): 17 s on 4 vCPUs (AMD EPYC).", "Together these used 6.0 vCPU-minutes."]}}